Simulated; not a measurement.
{"formula": "YAuPb", "space_group": "F-43m", "property": "Mössbauer parameters", "of": {"nucleus": "197Au"}, "method": {"name": "r²SCAN", "program": "dft", "known_error": "In our tests on ten salts, and no alloy, its splittings missed the measured ones by 0.4 mm/s on average, and by as much where they were small."}, "notes": ["The parameters are for atoms at rest. They are calculated with harder PAW data than usual. Velocities are for the γ ray of 77.3 keV.", "The line was fitted to shifts from −1.47 to +2.45 mm/s, so one outside that range may be further off.", "The values leave out spin–orbit coupling."], "caution": "The crystal's structure or ground state is in some doubt; see the notes after the results.", "values": {"sites": {"Au": {"isomer_shift_mm_per_s": null, "quadrupole_splitting_mm_per_s": 0}}}, "structure": {"cell": {"a": 6.796}, "sites": [["Y", "4a", 0, 0, 0], ["Au", "4c", 0.25, 0.25, 0.25], ["Pb", "4b", 0.5, 0.5, 0.5]], "relaxed_in": "r²SCAN", "starting_structure": "a measured one from the Crystallography Open Database"}, "ground_state": {"method": "r²SCAN", "program": "dft", "energy_above_hull_meV_per_atom": 0, "magnetic_order": "none"}, "notes_on_the_results": {"notes": ["At Au the isomer shift comes out as +4.79 mm/s.", "By Löwdin's projections, Au's d orbitals hold 9.56 electrons. These counts move charge from anions to cations, so they compare only between sites with like neighbours, and to about 0.03 electron.", "The isomer shift is against a source in Pt, from the density at the nucleus by a straight line that is fitted to the measured shifts of 12 sites. It misses those by nearly a fifth of their range, so the shift isn't given as a value.", "The remaining notes are on the crystal's structure and ground state.", "The ground state's bands, in r²SCAN, touch or overlap only slightly, and that functional can close a real gap.", "Spin–orbit coupling takes the ground state's density of states at the Fermi level from 0.03 to 0.07 per eV per atom."]}, "run_times": {"this_property": ["r²SCAN single point with electric field gradients, 2 runs (3 atoms, 800 eV cutoff): 18 s (17×17×17 k-mesh) and 41 s (23×23×23 k-mesh) on 4 vCPUs (AMD EPYC).", "r²SCAN single point (3 atoms, 14×14×14 k-mesh): 12 s on 4 vCPUs (AMD EPYC).", "Together these used 4.7 vCPU-minutes."]}}